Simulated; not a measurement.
{"material": "amorphous GeO₂ on 4H-SiC", "family": "amorphous insulators on GaN and silicon carbide", "design": {"channel": "4H-SiC", "host": "Ge", "guest": null, "share": 0.3, "nitrogen": 0}, "what": "one periodic stack of amorphous GeO₂ and 4H-SiC(0001), with two interfaces", "formula": "C120Ge35H24O82Si120", "method": "Quenched from the melt with the learned potential PET-MAD, and partly relaxed in r²SCAN with the channel's inner planes held. The barriers use this stack's line-up, HSE06 edges for the channel, and dielectric-dependent PBE0 edges for the vibrating glass. The channel is two mirrored halves, whose backs are capped with hydrogen and face each other across a gap.", "check_against_measurements": {"summary": "Barriers for holes were compared with 18 photoemission values from three groups, mostly of simple oxides on GaN. A change of insulator within one group's values was 0.63 eV off, against 1.03 eV for predicting no change, but among the metal oxides alone it was hardly better than predicting no change. Barriers for electrons failed the same check (1.6 eV off, no better than no change), and oxynitrides, the interface's own dipole and the other properties are unchecked.", "properties": {"barrier for holes": {"bar": "missed, with an error in a change of 0.63 eV, where 0.5 was allowed and predicting no change gives 1.03", "least_change_taken_as_resolved": "0.65 eV"}}, "failed": {"barrier for electrons": "an error in a change of 1.63 eV, against a bar of 0.50 and 1.60 for predicting no change"}}, "known_limit": "Against 12 measured cases on GaN and SiC, ten of this method's conduction edges were within about 0.8 eV, as often high as low. MgO's was about 3 eV too low, and that of an oxide of Al and Ti 1.5 eV too high. So a change in the barrier for electrons between insulators was no better than predicting none.", "caveats": ["By our own rule, a cell is partly crystallised if its cations' strongest Bragg peak is over half a perfect crystal's. Glassy ones have 0.15 to 0.4 of it, and some lie between.", "The hybrid's gaps of these glasses can miss those of real films by about 2 eV either way. Silica's is 9.9 eV against a measured 8.9 (Afanas'ev and Stesmans, 2000), and MgO's barriers on GaN are 2.3 eV for holes and 0.1 for electrons, against a measured 1.2 and 2.8 (Supardan and colleagues, 2019)."], "quench_ps": 14.7, "partly_crystallised": false, "strongest_bragg_peak_of_the_cations": 0.244, "barriers_ev": {"electrons": 0.195, "holes": 3.313}, "r2scan_gap_at_one_k_point_ev": 2.217, "largest_force_left_ev_angstrom": 0.064, "structure_from_learned_potential": {"lattice_angstrom": [[9.228, 5.328, 0.0], [-9.228, 5.328, 0.0], [0.0, 0.0, 47.315]], "sites_fractional": [["Si", 0.0021, 0.5012, 0.5789], ["Si", 0.1754, 0.8377, 0.5811], ["Si", 0.997, 0.999, 0.5796], ["Si", 0.1682, 0.3309, 0.5798], ["Si", 0.3346, 0.668, 0.5793], ["Si", 0.3273, 0.1583, 0.5806], ["Si", 0.4991, 0.4995, 0.5801], ["Si", 0.6667, 0.8329, 0.5781], ["Si", 0.5071, 0.0104, 0.5779], ["Si", 0.6695, 0.3366, 0.5785], ["Si", 0.8363, 0.6674, 0.5806], ["Si", 0.835, 0.1659, 0.5778], ["C", 0.1681, 0.6683, 0.5664], ["C", 0.3362, 0.0005, 0.5653], ["C", 0.1648, 0.1644, 0.5663], ["C", 0.3335, 0.4999, 0.5663], ["C", 0.5011, 0.8365, 0.5663], ["C", 0.4973, 0.3308, 0.5672], ["C", 0.668, 0.6654, 0.5666], ["C", 0.8331, 0.9988, 0.5647], ["C", 0.6728, 0.1725, 0.5646], ["C", 0.8358, 0.5028, 0.566], ["C", 0.0036, 0.8343, 0.5677], ["C", 0.0027, 0.3341, 0.5663], ["Si", 0.1669, 0.6674, 0.5264], ["Si", 0.3334, 1.0, 0.526], ["Si", 0.1663, 0.1661, 0.5264], ["Si", 0.3332, 0.4997, 0.5263], ["Si", 0.4998, 0.8339, 0.5261], ["Si", 0.4988, 0.3325, 0.5267], ["Si", 0.6671, 0.6661, 0.5264], ["Si", 0.8334, 0.9997, 0.5255], ["Si", 0.6676, 0.1677, 0.5254], ["Si", 0.8338, 0.5009, 0.5261], ["Si", 0.0009, 0.8335, 0.5269], ["Si", 0.0007, 0.3336, 0.5262], ["C", 0.1667, 0.5, 0.5128], ["C", 0.3333, 0.8333, 0.5128], ["C", 0.1667, 1.0, 0.5128], ["C", 0.3333, 0.3333, 0.5128], ["C", 0.5, 0.6667, 0.5128], ["C", 0.5, 0.1667, 0.5128], ["C", 0.6667, 0.5, 0.5128], ["C", 0.8333, 0.8333, 0.5128], ["C", 0.6667, 1.0, 0.5128], ["C", 0.8333, 0.3333, 0.5128], ["C", 0.0, 0.6667, 0.5128], ["C", 0.0, 0.1667, 0.5128], ["Si", 0.1667, 0.5, 0.4728], ["Si", 0.3333, 0.8333, 0.4728], ["Si", 0.1667, 1.0, 0.4728], ["Si", 0.3333, 0.3333, 0.4728], ["Si", 0.5, 0.6667, 0.4728], ["Si", 0.5, 0.1667, 0.4728], ["Si", 0.6667, 0.5, 0.4728], ["Si", 0.8333, 0.8333, 0.4728], ["Si", 0.6667, 1.0, 0.4728], ["Si", 0.8333, 0.3333, 0.4728], ["Si", 0.0, 0.6667, 0.4728], ["Si", 0.0, 0.1667, 0.4728], ["C", 0.1667, 0.6667, 0.4594], ["C", 0.3333, 0.0, 0.4594], ["C", 0.1667, 0.1667, 0.4594], ["C", 0.3333, 0.5, 0.4594], ["C", 0.5, 0.8333, 0.4594], ["C", 0.5, 0.3333, 0.4594], ["C", 0.6667, 0.6667, 0.4594], ["C", 0.8333, 0.0, 0.4594], ["C", 0.6667, 0.1667, 0.4594], ["C", 0.8333, 0.5, 0.4594], ["C", 0.0, 0.8333, 0.4594], ["C", 0.0, 0.3333, 0.4594], ["Si", 0.1667, 0.6667, 0.4195], ["Si", 0.3333, 0.0, 0.4195], ["Si", 0.1667, 0.1667, 0.4195], ["Si", 0.3333, 0.5, 0.4195], ["Si", 0.5, 0.8333, 0.4195], ["Si", 0.5, 0.3333, 0.4195], ["Si", 0.6667, 0.6667, 0.4195], ["Si", 0.8333, 0.0, 0.4195], ["Si", 0.6667, 0.1667, 0.4195], ["Si", 0.8333, 0.5, 0.4195], ["Si", 0.0, 0.8333, 0.4195], ["Si", 0.0, 0.3333, 0.4195], ["C", 1.0, 0.5, 0.4064], ["C", 0.1667, 0.8333, 0.4064], ["C", 0.0, 0.0, 0.4064], ["C", 0.1667, 0.3333, 0.4064], ["C", 0.3333, 0.6667, 0.4064], ["C", 0.3333, 0.1667, 0.4064], ["C", 0.5, 0.5, 0.4064], ["C", 0.6667, 0.8333, 0.4064], ["C", 0.5, 1.0, 0.4064], ["C", 0.6667, 0.3333, 0.4064], ["C", 0.8333, 0.6667, 0.4064], ["C", 0.8333, 0.1667, 0.4064], ["Si", 1.0, 0.5, 0.3663], ["Si", 0.1667, 0.8333, 0.3663], ["Si", 0.0, 0.0, 0.3663], ["Si", 0.1667, 0.3333, 0.3663], ["Si", 0.3333, 0.6667, 0.3663], ["Si", 0.3333, 0.1667, 0.3663], ["Si", 0.5, 0.5, 0.3663], ["Si", 0.6667, 0.8333, 0.3663], ["Si", 0.5, 1.0, 0.3663], ["Si", 0.6667, 0.3333, 0.3663], ["Si", 0.8333, 0.6667, 0.3663], ["Si", 0.8333, 0.1667, 0.3663], ["C", 0.1667, 0.6667, 0.353], ["C", 0.3333, 0.0, 0.353], ["C", 0.1667, 0.1667, 0.353], ["C", 0.3333, 0.5, 0.353], ["C", 0.5, 0.8333, 0.353], ["C", 0.5, 0.3333, 0.353], ["C", 0.6667, 0.6667, 0.353], ["C", 0.8333, 0.0, 0.353], ["C", 0.6667, 0.1667, 0.353], ["C", 0.8333, 0.5, 0.353], ["C", 0.0, 0.8333, 0.353], ["C", 0.0, 0.3333, 0.353], ["H", 0.1667, 0.6667, 0.3304], ["H", 0.3333, 0.0, 0.3304], ["H", 0.1667, 0.1667, 0.3304], ["H", 0.3333, 0.5, 0.3304], ["H", 0.5, 0.8333, 0.3304], ["H", 0.5, 0.3333, 0.3304], ["H", 0.6667, 0.6667, 0.3304], ["H", 0.8333, 0.0, 0.3304], ["H", 0.6667, 0.1667, 0.3304], ["H", 0.8333, 0.5, 0.3304], ["H", 0.0, 0.8333, 0.3304], ["H", 0.0, 0.3333, 0.3304], ["Si", 0.0037, 0.5028, 0.0002], ["Si", 0.1624, 0.8355, 0.0023], ["Si", 0.9969, 0.0009, 0.0001], ["Si", 0.1634, 0.3366, 0.9994], ["Si", 0.3355, 0.6789, 0.9992], ["Si", 0.3323, 0.1691, 0.9993], ["Si", 0.5004, 0.5128, 0.9986], ["Si", 0.6603, 0.8365, 0.0016], ["Si", 0.498, 0.0048, 0.0032], ["Si", 0.6716, 0.3431, 0.9977], ["Si", 0.833, 0.6697, 0.001], ["Si", 0.8331, 0.1618, 0.9987], ["C", 0.1669, 0.6701, 0.0137], ["C", 0.3311, 0.0046, 0.0147], ["C", 0.1665, 0.17, 0.0123], ["C", 0.3313, 0.5062, 0.0121], ["C", 0.4984, 0.8387, 0.0151], ["C", 0.5008, 0.3399, 0.0106], ["C", 0.6665, 0.6718, 0.0137], ["C", 0.8308, 0.9993, 0.014], ["C", 0.6692, 0.1732, 0.0117], ["C", 0.8358, 0.5035, 0.0131], ["C", 0.9972, 0.8359, 0.0142], ["C", 0.9964, 0.3324, 0.0131], ["Si", 0.1669, 0.6668, 0.0534], ["Si", 0.3328, 0.0009, 0.054], ["Si", 0.1669, 0.1674, 0.0527], ["Si", 0.3329, 0.5012, 0.0525], ["Si", 0.4994, 0.8337, 0.0541], ["Si", 0.5002, 0.3347, 0.0521], ["Si", 0.6666, 0.6675, 0.0534], ["Si", 0.833, 0.9999, 0.0534], ["Si", 0.6681, 0.1688, 0.0527], ["Si", 0.8337, 0.5001, 0.053], ["Si", 0.9992, 0.8337, 0.0536], ["Si", 0.9991, 0.3328, 0.053], ["C", 0.1667, 0.5, 0.0664], ["C", 0.3333, 0.8333, 0.0664], ["C", 0.1667, 1.0, 0.0664], ["C", 0.3333, 0.3333, 0.0664], ["C", 0.5, 0.6667, 0.0664], ["C", 0.5, 0.1667, 0.0664], ["C", 0.6667, 0.5, 0.0664], ["C", 0.8333, 0.8333, 0.0664], ["C", 0.6667, 1.0, 0.0664], ["C", 0.8333, 0.3333, 0.0664], ["C", 0.0, 0.6667, 0.0664], ["C", 0.0, 0.1667, 0.0664], ["Si", 0.1667, 0.5, 0.1064], ["Si", 0.3333, 0.8333, 0.1064], ["Si", 0.1667, 1.0, 0.1064], ["Si", 0.3333, 0.3333, 0.1064], ["Si", 0.5, 0.6667, 0.1064], ["Si", 0.5, 0.1667, 0.1064], ["Si", 0.6667, 0.5, 0.1064], ["Si", 0.8333, 0.8333, 0.1064], ["Si", 0.6667, 1.0, 0.1064], ["Si", 0.8333, 0.3333, 0.1064], ["Si", 0.0, 0.6667, 0.1064], ["Si", 0.0, 0.1667, 0.1064], ["C", 0.1667, 0.6667, 0.1198], ["C", 0.3333, 0.0, 0.1198], ["C", 0.1667, 0.1667, 0.1198], ["C", 0.3333, 0.5, 0.1198], ["C", 0.5, 0.8333, 0.1198], ["C", 0.5, 0.3333, 0.1198], ["C", 0.6667, 0.6667, 0.1198], ["C", 0.8333, 0.0, 0.1198], ["C", 0.6667, 0.1667, 0.1198], ["C", 0.8333, 0.5, 0.1198], ["C", 0.0, 0.8333, 0.1198], ["C", 0.0, 0.3333, 0.1198], ["Si", 0.1667, 0.6667, 0.1597], ["Si", 0.3333, 0.0, 0.1597], ["Si", 0.1667, 0.1667, 0.1597], ["Si", 0.3333, 0.5, 0.1597], ["Si", 0.5, 0.8333, 0.1597], ["Si", 0.5, 0.3333, 0.1597], ["Si", 0.6667, 0.6667, 0.1597], ["Si", 0.8333, 0.0, 0.1597], ["Si", 0.6667, 0.1667, 0.1597], ["Si", 0.8333, 0.5, 0.1597], ["Si", 0.0, 0.8333, 0.1597], ["Si", 0.0, 0.3333, 0.1597], ["C", 1.0, 0.5, 0.1728], ["C", 0.1667, 0.8333, 0.1728], ["C", 0.0, 0.0, 0.1728], ["C", 0.1667, 0.3333, 0.1728], ["C", 0.3333, 0.6667, 0.1728], ["C", 0.3333, 0.1667, 0.1728], ["C", 0.5, 0.5, 0.1728], ["C", 0.6667, 0.8333, 0.1728], ["C", 0.5, 1.0, 0.1728], ["C", 0.6667, 0.3333, 0.1728], ["C", 0.8333, 0.6667, 0.1728], ["C", 0.8333, 0.1667, 0.1728], ["Si", 1.0, 0.5, 0.2129], ["Si", 0.1667, 0.8333, 0.2129], ["Si", 0.0, 0.0, 0.2129], ["Si", 0.1667, 0.3333, 0.2129], ["Si", 0.3333, 0.6667, 0.2129], ["Si", 0.3333, 0.1667, 0.2129], ["Si", 0.5, 0.5, 0.2129], ["Si", 0.6667, 0.8333, 0.2129], ["Si", 0.5, 1.0, 0.2129], ["Si", 0.6667, 0.3333, 0.2129], ["Si", 0.8333, 0.6667, 0.2129], ["Si", 0.8333, 0.1667, 0.2129], ["C", 0.1667, 0.6667, 0.2262], ["C", 0.3333, 0.0, 0.2262], ["C", 0.1667, 0.1667, 0.2262], ["C", 0.3333, 0.5, 0.2262], ["C", 0.5, 0.8333, 0.2262], ["C", 0.5, 0.3333, 0.2262], ["C", 0.6667, 0.6667, 0.2262], ["C", 0.8333, 0.0, 0.2262], ["C", 0.6667, 0.1667, 0.2262], ["C", 0.8333, 0.5, 0.2262], ["C", 0.0, 0.8333, 0.2262], ["C", 0.0, 0.3333, 0.2262], ["H", 0.1667, 0.6667, 0.2488], ["H", 0.3333, 0.0, 0.2488], ["H", 0.1667, 0.1667, 0.2488], ["H", 0.3333, 0.5, 0.2488], ["H", 0.5, 0.8333, 0.2488], ["H", 0.5, 0.3333, 0.2488], ["H", 0.6667, 0.6667, 0.2488], ["H", 0.8333, 0.0, 0.2488], ["H", 0.6667, 0.1667, 0.2488], ["H", 0.8333, 0.5, 0.2488], ["H", 0.0, 0.8333, 0.2488], ["H", 0.0, 0.3333, 0.2488], ["O", 0.9271, 0.6813, 0.8132], ["Ge", 0.4892, 0.5289, 0.6503], ["Ge", 0.4761, 0.4514, 0.8141], ["O", 0.0414, 0.4789, 0.7117], ["Ge", 0.6123, 0.1982, 0.726], ["O", 0.5242, 0.0462, 0.6117], ["O", 0.1654, 0.8112, 0.7615], ["O", 0.3769, 0.3652, 0.8935], ["O", 0.8592, 0.7392, 0.8708], ["O", 0.4952, 0.3821, 0.782], ["O", 0.1714, 0.3235, 0.6141], ["Ge", 0.3131, 0.9972, 0.6403], ["O", 0.3422, 0.9007, 0.9235], ["O", 0.5845, 0.0583, 0.7027], ["Ge", 0.9818, 0.7005, 0.7515], ["Ge", 0.6215, 0.6863, 0.9394], ["Ge", 0.4963, 0.3261, 0.8737], ["O", 0.9078, 0.5424, 0.6652], ["O", 0.4644, 0.9074, 0.8733], ["Ge", 0.291, 0.62, 0.794], ["O", 0.0354, 0.3459, 0.6599], ["O", 0.6341, 0.8378, 0.9668], ["O", 0.4153, 0.9108, 0.6548], ["O", 0.3302, 0.1484, 0.9639], ["O", 0.4561, 0.1992, 0.7338], ["Ge", 0.3667, 0.7362, 0.6475], ["O", 0.7512, 0.2368, 0.6586], ["O", 0.3475, 0.7113, 0.9652], ["O", 0.9281, 0.3345, 0.9208], ["O", 0.9457, 0.5265, 0.7614], ["O", 0.2066, 0.8568, 0.8253], ["O", 0.079, 0.9837, 0.7855], ["O", 0.3357, 0.6617, 0.6134], ["Ge", 0.8523, 0.1578, 0.745], ["O", 0.4934, 0.7271, 0.9186], ["O", 0.6721, 0.8394, 0.6128], ["O", 0.689, 0.3639, 0.9627], ["O", 0.7619, 0.1683, 0.8755], ["O", 0.7245, 0.371, 0.7111], ["O", 0.8557, 0.7462, 0.7642], ["Ge", 0.8674, 0.0112, 0.9427], ["O", 0.7813, 0.8384, 0.9268], ["Ge", 0.8247, 0.6518, 0.6516], ["Ge", 0.2563, 0.4319, 0.8875], ["Ge", 0.4756, 0.8606, 0.9419], ["O", 0.2255, 0.2127, 0.7548], ["O", 0.9428, 0.6795, 0.7151], ["O", 0.6382, 0.5957, 0.8258], ["Ge", 0.06, 0.0499, 0.7519], ["O", 0.1951, 0.6407, 0.6633], ["O", 0.8279, 0.6654, 0.9665], ["O", 0.6448, 0.5521, 0.9212], ["Ge", 0.0692, 0.4749, 0.7485], ["O", 0.9901, 0.9961, 0.9659], ["O", 0.4592, 0.1665, 0.6558], ["Ge", 0.5845, 0.0735, 0.8905], ["O", 0.1942, 0.9431, 0.6695], ["O", 0.348, 0.5934, 0.8673], ["O", 0.8412, 0.6653, 0.6154], ["O", 0.086, 0.3153, 0.8722], ["Ge", 0.0702, 0.6737, 0.8299], ["O", 0.9606, 0.104, 0.9123], ["Ge", 0.0433, 0.5029, 0.6479], ["Ge", 0.7406, 0.1062, 0.6825], ["O", 0.877, 0.1708, 0.7081], ["O", 0.0059, 0.3004, 0.7605], ["O", 0.0189, 0.508, 0.9656], ["O", 0.2263, 0.4999, 0.9191], ["O", 0.0061, 0.5898, 0.8627], ["O", 0.1598, 0.8452, 0.9679], ["O", 0.0623, 0.1191, 0.6659], ["Ge", 0.384, 0.2144, 0.7659], ["O", 0.681, 0.3464, 0.613], ["O", 0.3332, 0.3822, 0.6648], ["O", 0.4783, 0.9995, 0.9684], ["O", 0.6988, 0.1668, 0.7549], ["O", 0.8362, 0.8841, 0.8213], ["O", 0.882, 0.0198, 0.7564], ["Ge", 0.0568, 0.9666, 0.6816], ["O", 0.4993, 0.5031, 0.6143], ["O", 0.9718, 0.9936, 0.6144], ["O", 0.8986, 0.5643, 0.9156], ["O", 0.1989, 0.8452, 0.6154], ["Ge", 0.9272, 0.225, 0.8931], ["O", 0.2995, 0.1262, 0.6141], ["Ge", 0.8973, 0.5068, 0.7037], ["O", 0.6523, 0.8132, 0.8666], ["Ge", 0.7673, 0.5229, 0.9414], ["O", 0.8304, 0.1503, 0.6125], ["O", 0.6489, 0.5416, 0.664], ["O", 0.4892, 0.1708, 0.8898], ["Ge", 0.1596, 0.2892, 0.6505], ["O", 0.9984, 0.5023, 0.6133], ["Ge", 0.3107, 0.9849, 0.9515], ["Ge", 0.8171, 0.9933, 0.6285], ["O", 0.6235, 0.0131, 0.9228], ["O", 0.0577, 0.9731, 0.7188], ["O", 0.3854, 0.0812, 0.7876], ["Ge", 0.7413, 0.7479, 0.8464], ["O", 0.1478, 0.3338, 0.9651], ["O", 0.8351, 0.135, 0.9646], ["O", 0.8939, 0.8183, 0.668], ["O", 0.3928, 0.8112, 0.7928], ["Ge", 0.922, 0.8291, 0.7974], ["Ge", 0.607, 0.1988, 0.636], ["Ge", 0.0803, 0.4192, 0.9424], ["O", 0.5098, 0.5481, 0.965], ["Ge", 0.4838, 0.7579, 0.8801], ["O", 0.3595, 0.5204, 0.8098], ["Ge", 0.2839, 0.8949, 0.791], ["Ge", 0.8547, 0.5789, 0.8802], ["O", 0.4241, 0.3127, 0.8395], ["O", 0.2493, 0.5713, 0.7582], ["O", 0.4852, 0.683, 0.6617], ["O", 0.1276, 0.5668, 0.8123], ["O", 0.6852, 0.4348, 0.8706], ["O", 0.7545, 0.9753, 0.663]]}, "structure_after_r2scan": {"lattice_angstrom": [[9.228, 5.328, 0.0], [-9.228, 5.328, 0.0], [0.0, 0.0, 47.315]], "sites_fractional": [["Si", 0.002, 0.4986, 0.5786], ["Si", 0.175, 0.8348, 0.5806], ["Si", 0.9973, 0.9974, 0.5793], ["Si", 0.1688, 0.329, 0.5795], ["Si", 0.3341, 0.6651, 0.5788], ["Si", 0.327, 0.1559, 0.5806], ["Si", 0.4995, 0.4972, 0.5797], ["Si", 0.6654, 0.8299, 0.5775], ["Si", 0.5057, 0.0072, 0.5774], ["Si", 0.6693, 0.3341, 0.5786], ["Si", 0.8361, 0.665, 0.5803], ["Si", 0.8338, 0.1635, 0.5774], ["C", 0.1677, 0.6657, 0.5662], ["C", 0.3356, 0.9985, 0.5651], ["C", 0.1651, 0.1627, 0.5662], ["C", 0.3339, 0.4979, 0.5661], ["C", 0.5001, 0.8341, 0.5661], ["C", 0.4975, 0.3286, 0.5673], ["C", 0.6679, 0.6634, 0.5664], ["C", 0.8327, 0.9967, 0.5646], ["C", 0.6719, 0.1702, 0.5645], ["C", 0.8355, 0.5006, 0.566], ["C", 0.0034, 0.8325, 0.5676], ["C", 0.0025, 0.3318, 0.5664], ["Si", 0.1668, 0.6668, 0.5262], ["Si", 0.3333, 0.9997, 0.5259], ["Si", 0.1664, 0.1658, 0.5263], ["Si", 0.3332, 0.4992, 0.5262], ["Si", 0.4995, 0.8334, 0.526], ["Si", 0.4988, 0.3318, 0.5267], ["Si", 0.6671, 0.6657, 0.5262], ["Si", 0.8334, 0.9994, 0.5254], ["Si", 0.6676, 0.1675, 0.5254], ["Si", 0.8336, 0.5004, 0.5261], ["Si", 0.0008, 0.8332, 0.5268], ["Si", 0.0006, 0.3331, 0.5261], ["C", 0.1667, 0.5, 0.5128], ["C", 0.3333, 0.8333, 0.5128], ["C", 0.1667, 1.0, 0.5128], ["C", 0.3333, 0.3333, 0.5128], ["C", 0.5, 0.6667, 0.5128], ["C", 0.5, 0.1667, 0.5128], ["C", 0.6667, 0.5, 0.5128], ["C", 0.8333, 0.8333, 0.5128], ["C", 0.6667, 1.0, 0.5128], ["C", 0.8333, 0.3333, 0.5128], ["C", 0.0, 0.6667, 0.5128], ["C", 0.0, 0.1667, 0.5128], ["Si", 0.1667, 0.5, 0.4728], ["Si", 0.3333, 0.8333, 0.4728], ["Si", 0.1667, 1.0, 0.4728], ["Si", 0.3333, 0.3333, 0.4728], ["Si", 0.5, 0.6667, 0.4728], ["Si", 0.5, 0.1667, 0.4728], ["Si", 0.6667, 0.5, 0.4728], ["Si", 0.8333, 0.8333, 0.4728], ["Si", 0.6667, 1.0, 0.4728], ["Si", 0.8333, 0.3333, 0.4728], ["Si", 0.0, 0.6667, 0.4728], ["Si", 0.0, 0.1667, 0.4728], ["C", 0.1667, 0.6667, 0.4594], ["C", 0.3333, 0.0, 0.4594], ["C", 0.1667, 0.1667, 0.4594], ["C", 0.3333, 0.5, 0.4594], ["C", 0.5, 0.8333, 0.4594], ["C", 0.5, 0.3333, 0.4594], ["C", 0.6667, 0.6667, 0.4594], ["C", 0.8333, 0.0, 0.4594], ["C", 0.6667, 0.1667, 0.4594], ["C", 0.8333, 0.5, 0.4594], ["C", 0.0, 0.8333, 0.4594], ["C", 0.0, 0.3333, 0.4594], ["Si", 0.1667, 0.6667, 0.4195], ["Si", 0.3333, 0.0, 0.4195], ["Si", 0.1667, 0.1667, 0.4195], ["Si", 0.3333, 0.5, 0.4195], ["Si", 0.5, 0.8333, 0.4195], ["Si", 0.5, 0.3333, 0.4195], ["Si", 0.6667, 0.6667, 0.4195], ["Si", 0.8333, 0.0, 0.4195], ["Si", 0.6667, 0.1667, 0.4195], ["Si", 0.8333, 0.5, 0.4195], ["Si", 0.0, 0.8333, 0.4195], ["Si", 0.0, 0.3333, 0.4195], ["C", 1.0, 0.5, 0.4064], ["C", 0.1667, 0.8333, 0.4064], ["C", 0.0, 0.0, 0.4064], ["C", 0.1667, 0.3333, 0.4064], ["C", 0.3333, 0.6667, 0.4064], ["C", 0.3333, 0.1667, 0.4064], ["C", 0.5, 0.5, 0.4064], ["C", 0.6667, 0.8333, 0.4064], ["C", 0.5, 1.0, 0.4064], ["C", 0.6667, 0.3333, 0.4064], ["C", 0.8333, 0.6667, 0.4064], ["C", 0.8333, 0.1667, 0.4064], ["Si", 1.0, 0.5, 0.3663], ["Si", 0.1667, 0.8333, 0.3663], ["Si", 0.0, 0.0, 0.3663], ["Si", 0.1667, 0.3333, 0.3663], ["Si", 0.3333, 0.6667, 0.3663], ["Si", 0.3333, 0.1667, 0.3663], ["Si", 0.5, 0.5, 0.3663], ["Si", 0.6667, 0.8333, 0.3663], ["Si", 0.5, 1.0, 0.3663], ["Si", 0.6667, 0.3333, 0.3663], ["Si", 0.8333, 0.6667, 0.3663], ["Si", 0.8333, 0.1667, 0.3663], ["C", 0.1667, 0.6667, 0.353], ["C", 0.3333, 0.0, 0.353], ["C", 0.1667, 0.1667, 0.353], ["C", 0.3333, 0.5, 0.353], ["C", 0.5, 0.8333, 0.353], ["C", 0.5, 0.3333, 0.353], ["C", 0.6667, 0.6667, 0.353], ["C", 0.8333, 0.0, 0.353], ["C", 0.6667, 0.1667, 0.353], ["C", 0.8333, 0.5, 0.353], ["C", 0.0, 0.8333, 0.353], ["C", 0.0, 0.3333, 0.353], ["H", 0.1667, 0.6667, 0.3304], ["H", 0.3333, 0.0, 0.3304], ["H", 0.1667, 0.1667, 0.3304], ["H", 0.3333, 0.5, 0.3304], ["H", 0.5, 0.8333, 0.3304], ["H", 0.5, 0.3333, 0.3304], ["H", 0.6667, 0.6667, 0.3304], ["H", 0.8333, 0.0, 0.3304], ["H", 0.6667, 0.1667, 0.3304], ["H", 0.8333, 0.5, 0.3304], ["H", 0.0, 0.8333, 0.3304], ["H", 0.0, 0.3333, 0.3304], ["Si", 0.0027, 0.4998, 0.0001], ["Si", 0.1618, 0.8324, 0.002], ["Si", 0.9964, 0.9978, 0.0002], ["Si", 0.1626, 0.3331, 0.9994], ["Si", 0.3339, 0.6738, 0.9996], ["Si", 0.3322, 0.1652, 0.999], ["Si", 0.4999, 0.5084, 0.9988], ["Si", 0.6597, 0.8336, 0.0018], ["Si", 0.4977, 0.0012, 0.0035], ["Si", 0.6707, 0.339, 0.998], ["Si", 0.8325, 0.6667, 0.001], ["Si", 0.832, 0.1588, 0.9988], ["C", 0.1657, 0.6671, 0.0136], ["C", 0.3308, 0.0013, 0.0146], ["C", 0.1664, 0.1671, 0.012], ["C", 0.3307, 0.5023, 0.0121], ["C", 0.4976, 0.8354, 0.0152], ["C", 0.5001, 0.3366, 0.0106], ["C", 0.6663, 0.6691, 0.0136], ["C", 0.8302, 0.9967, 0.014], ["C", 0.6684, 0.17, 0.0118], ["C", 0.8352, 0.5007, 0.013], ["C", 0.9969, 0.833, 0.014], ["C", 0.9959, 0.33, 0.013], ["Si", 0.1665, 0.6663, 0.0533], ["Si", 0.3325, 0.0003, 0.0539], ["Si", 0.167, 0.1669, 0.0527], ["Si", 0.3327, 0.5003, 0.0526], ["Si", 0.4993, 0.8331, 0.0542], ["Si", 0.4998, 0.3338, 0.0521], ["Si", 0.6667, 0.6672, 0.0533], ["Si", 0.8328, 0.9993, 0.0535], ["Si", 0.668, 0.1682, 0.0527], ["Si", 0.8337, 0.4997, 0.053], ["Si", 0.999, 0.833, 0.0536], ["Si", 0.9988, 0.3323, 0.0529], ["C", 0.1667, 0.5, 0.0664], ["C", 0.3333, 0.8333, 0.0664], ["C", 0.1667, 1.0, 0.0664], ["C", 0.3333, 0.3333, 0.0664], ["C", 0.5, 0.6667, 0.0664], ["C", 0.5, 0.1667, 0.0664], ["C", 0.6667, 0.5, 0.0664], ["C", 0.8333, 0.8333, 0.0664], ["C", 0.6667, 1.0, 0.0664], ["C", 0.8333, 0.3333, 0.0664], ["C", 0.0, 0.6667, 0.0664], ["C", 0.0, 0.1667, 0.0664], ["Si", 0.1667, 0.5, 0.1064], ["Si", 0.3333, 0.8333, 0.1064], ["Si", 0.1667, 1.0, 0.1064], ["Si", 0.3333, 0.3333, 0.1064], ["Si", 0.5, 0.6667, 0.1064], ["Si", 0.5, 0.1667, 0.1064], ["Si", 0.6667, 0.5, 0.1064], ["Si", 0.8333, 0.8333, 0.1064], ["Si", 0.6667, 1.0, 0.1064], ["Si", 0.8333, 0.3333, 0.1064], ["Si", 0.0, 0.6667, 0.1064], ["Si", 0.0, 0.1667, 0.1064], ["C", 0.1667, 0.6667, 0.1198], ["C", 0.3333, 0.0, 0.1198], ["C", 0.1667, 0.1667, 0.1198], ["C", 0.3333, 0.5, 0.1198], ["C", 0.5, 0.8333, 0.1198], ["C", 0.5, 0.3333, 0.1198], ["C", 0.6667, 0.6667, 0.1198], ["C", 0.8333, 0.0, 0.1198], ["C", 0.6667, 0.1667, 0.1198], ["C", 0.8333, 0.5, 0.1198], ["C", 0.0, 0.8333, 0.1198], ["C", 0.0, 0.3333, 0.1198], ["Si", 0.1667, 0.6667, 0.1597], ["Si", 0.3333, 0.0, 0.1597], ["Si", 0.1667, 0.1667, 0.1597], ["Si", 0.3333, 0.5, 0.1597], ["Si", 0.5, 0.8333, 0.1597], ["Si", 0.5, 0.3333, 0.1597], ["Si", 0.6667, 0.6667, 0.1597], ["Si", 0.8333, 0.0, 0.1597], ["Si", 0.6667, 0.1667, 0.1597], ["Si", 0.8333, 0.5, 0.1597], ["Si", 0.0, 0.8333, 0.1597], ["Si", 0.0, 0.3333, 0.1597], ["C", 1.0, 0.5, 0.1728], ["C", 0.1667, 0.8333, 0.1728], ["C", 0.0, 0.0, 0.1728], ["C", 0.1667, 0.3333, 0.1728], ["C", 0.3333, 0.6667, 0.1728], ["C", 0.3333, 0.1667, 0.1728], ["C", 0.5, 0.5, 0.1728], ["C", 0.6667, 0.8333, 0.1728], ["C", 0.5, 1.0, 0.1728], ["C", 0.6667, 0.3333, 0.1728], ["C", 0.8333, 0.6667, 0.1728], ["C", 0.8333, 0.1667, 0.1728], ["Si", 1.0, 0.5, 0.2129], ["Si", 0.1667, 0.8333, 0.2129], ["Si", 0.0, 0.0, 0.2129], ["Si", 0.1667, 0.3333, 0.2129], ["Si", 0.3333, 0.6667, 0.2129], ["Si", 0.3333, 0.1667, 0.2129], ["Si", 0.5, 0.5, 0.2129], ["Si", 0.6667, 0.8333, 0.2129], ["Si", 0.5, 1.0, 0.2129], ["Si", 0.6667, 0.3333, 0.2129], ["Si", 0.8333, 0.6667, 0.2129], ["Si", 0.8333, 0.1667, 0.2129], ["C", 0.1667, 0.6667, 0.2262], ["C", 0.3333, 0.0, 0.2262], ["C", 0.1667, 0.1667, 0.2262], ["C", 0.3333, 0.5, 0.2262], ["C", 0.5, 0.8333, 0.2262], ["C", 0.5, 0.3333, 0.2262], ["C", 0.6667, 0.6667, 0.2262], ["C", 0.8333, 0.0, 0.2262], ["C", 0.6667, 0.1667, 0.2262], ["C", 0.8333, 0.5, 0.2262], ["C", 0.0, 0.8333, 0.2262], ["C", 0.0, 0.3333, 0.2262], ["H", 0.1667, 0.6667, 0.2488], ["H", 0.3333, 0.0, 0.2488], ["H", 0.1667, 0.1667, 0.2488], ["H", 0.3333, 0.5, 0.2488], ["H", 0.5, 0.8333, 0.2488], ["H", 0.5, 0.3333, 0.2488], ["H", 0.6667, 0.6667, 0.2488], ["H", 0.8333, 0.0, 0.2488], ["H", 0.6667, 0.1667, 0.2488], ["H", 0.8333, 0.5, 0.2488], ["H", 0.0, 0.8333, 0.2488], ["H", 0.0, 0.3333, 0.2488], ["O", 0.9161, 0.6447, 0.8121], ["Ge", 0.4895, 0.5181, 0.6499], ["Ge", 0.4663, 0.4182, 0.8154], ["O", 0.0394, 0.454, 0.7106], ["Ge", 0.612, 0.1766, 0.7261], ["O", 0.5201, 0.0419, 0.6115], ["O", 0.1605, 0.7798, 0.7615], ["O", 0.3714, 0.3446, 0.8952], ["O", 0.862, 0.7162, 0.8687], ["O", 0.4937, 0.3459, 0.7846], ["O", 0.1752, 0.3235, 0.6139], ["Ge", 0.3161, 0.9899, 0.6393], ["O", 0.3464, 0.8916, 0.9239], ["O", 0.5805, 0.0375, 0.7024], ["Ge", 0.9769, 0.6682, 0.7515], ["Ge", 0.6223, 0.6765, 0.9395], ["Ge", 0.4892, 0.3036, 0.8755], ["O", 0.9054, 0.5236, 0.6645], ["O", 0.4687, 0.8902, 0.8731], ["Ge", 0.2805, 0.5833, 0.7943], ["O", 0.0328, 0.3287, 0.6585], ["O", 0.6313, 0.8322, 0.9666], ["O", 0.4164, 0.9001, 0.6541], ["O", 0.3337, 0.1431, 0.9636], ["O", 0.4568, 0.177, 0.7351], ["Ge", 0.3661, 0.7252, 0.6472], ["O", 0.7489, 0.2225, 0.659], ["O", 0.3447, 0.7015, 0.9654], ["O", 0.9274, 0.3268, 0.9203], ["O", 0.9427, 0.4944, 0.761], ["O", 0.1931, 0.8187, 0.8254], ["O", 0.0694, 0.948, 0.7851], ["O", 0.3339, 0.6533, 0.6129], ["Ge", 0.8489, 0.13, 0.7446], ["O", 0.4913, 0.7131, 0.9193], ["O", 0.6699, 0.835, 0.6122], ["O", 0.6887, 0.3562, 0.9629], ["O", 0.7601, 0.1527, 0.8756], ["O", 0.7229, 0.3504, 0.7114], ["O", 0.8475, 0.7113, 0.7635], ["Ge", 0.862, 0.0029, 0.9433], ["O", 0.7808, 0.8299, 0.9272], ["Ge", 0.8251, 0.6389, 0.6512], ["Ge", 0.2537, 0.4143, 0.8884], ["Ge", 0.4774, 0.8499, 0.9433], ["O", 0.2241, 0.183, 0.7568], ["O", 0.9446, 0.6552, 0.715], ["O", 0.6254, 0.5676, 0.8264], ["Ge", 0.0572, 0.0233, 0.7521], ["O", 0.1939, 0.6256, 0.6627], ["O", 0.8264, 0.6592, 0.9663], ["O", 0.6459, 0.5431, 0.9211], ["Ge", 0.0671, 0.4462, 0.7472], ["O", 0.9866, 0.9899, 0.9661], ["O", 0.4603, 0.158, 0.6555], ["Ge", 0.5837, 0.0554, 0.8911], ["O", 0.1978, 0.9327, 0.6689], ["O", 0.3517, 0.5733, 0.8675], ["O", 0.8426, 0.6643, 0.6152], ["O", 0.0852, 0.2986, 0.8723], ["Ge", 0.0564, 0.6353, 0.8294], ["O", 0.959, 0.0949, 0.9131], ["Ge", 0.0442, 0.4878, 0.6468], ["Ge", 0.7366, 0.0882, 0.682], ["O", 0.8718, 0.1476, 0.7079], ["O", 0.0075, 0.2721, 0.7588], ["O", 0.0166, 0.5025, 0.9653], ["O", 0.2223, 0.4896, 0.9186], ["O", 0.9903, 0.5501, 0.862], ["O", 0.1606, 0.842, 0.9675], ["O", 0.0666, 0.1087, 0.6669], ["Ge", 0.3815, 0.1823, 0.7674], ["O", 0.683, 0.3415, 0.6133], ["O", 0.3346, 0.3686, 0.6639], ["O", 0.4791, 0.9918, 0.9685], ["O", 0.698, 0.1425, 0.7549], ["O", 0.8231, 0.8495, 0.8198], ["O", 0.8783, 0.9916, 0.756], ["Ge", 0.0598, 0.9532, 0.6812], ["O", 0.5025, 0.4977, 0.6139], ["O", 0.9729, 0.9944, 0.6142], ["O", 0.8974, 0.5535, 0.9159], ["O", 0.2008, 0.84, 0.6148], ["Ge", 0.926, 0.2137, 0.8933], ["O", 0.2965, 0.1204, 0.6142], ["Ge", 0.8955, 0.4833, 0.7025], ["O", 0.6523, 0.7869, 0.8683], ["Ge", 0.7676, 0.5149, 0.942], ["O", 0.8251, 0.1451, 0.6122], ["O", 0.6493, 0.5299, 0.6635], ["O", 0.4855, 0.1496, 0.8907], ["Ge", 0.1609, 0.2746, 0.6497], ["O", 0.9965, 0.4992, 0.613], ["Ge", 0.3139, 0.9789, 0.9514], ["Ge", 0.815, 0.9885, 0.6274], ["O", 0.626, 0.9985, 0.9232], ["O", 0.0605, 0.9551, 0.7186], ["O", 0.3801, 0.0445, 0.788], ["Ge", 0.7339, 0.7204, 0.8464], ["O", 0.146, 0.3282, 0.965], ["O", 0.8322, 0.1296, 0.9646], ["O", 0.8969, 0.8025, 0.6687], ["O", 0.3833, 0.7742, 0.7941], ["Ge", 0.9111, 0.7936, 0.7967], ["Ge", 0.6088, 0.1927, 0.6358], ["Ge", 0.0777, 0.4124, 0.9425], ["O", 0.5106, 0.541, 0.965], ["Ge", 0.4836, 0.7388, 0.881], ["O", 0.3426, 0.4761, 0.809], ["Ge", 0.2753, 0.8586, 0.7915], ["Ge", 0.8491, 0.5554, 0.8805], ["O", 0.4126, 0.2838, 0.8416], ["O", 0.2456, 0.5424, 0.7581], ["O", 0.4841, 0.671, 0.6612], ["O", 0.1165, 0.5294, 0.8123], ["O", 0.6769, 0.4147, 0.8714], ["O", 0.7589, 0.9638, 0.6623]]}, "definitions": "The barrier for holes is the channel's valence edge less the insulator's, and that for electrons is the insulator's conduction edge less the channel's. By our own rule, the glass's valence edge passes over one filled level for every 20 anions, which in oxides usually puts it 0.2 to 0.7 eV under the highest, and with nitrogen can put it further. Its conduction edge passes over up to as many empty levels that are spread over fewer than ten atoms.", "run_times": ["r²SCAN and HSE06 on the channel's crystal (8 atoms): 8 s on 16 vCPUs (Intel Xeon).", "melt, quench and vibrations of the glass with PET-MAD, 6 runs (114 atoms): 2,234 to 2,953 s each on 4 vCPUs (AMD EPYC).", "r²SCAN relaxation of the glass in the DFT code, 6 runs (114 atoms): 148 to 634 s each on 16 vCPUs (AMD EPYC, Intel Xeon).", "levels of the glass in the DFT code, once with HSE06 and twice with dielectric-dependent PBE0, 6 runs (114 atoms): 408 to 4,064 s each on 16 vCPUs (AMD EPYC, Intel Xeon).", "melt and quench of the insulator on the channel with PET-MAD, 10 runs (285 atoms): 1,454 to 3,726 s each on 16 vCPUs (AMD EPYC).", "r²SCAN relaxation of the stack in the DFT code, 10 runs (381 atoms): 184 to 346 s each on 16 vCPUs (AMD EPYC)."]}